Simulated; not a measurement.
{"formula": "Ca3Sc2Si3O12", "space_group": "Ia-3d", "property": "elastic stiffness", "method": {"name": "r²SCAN, from the stresses under strains of about 1% with the atoms relaxed, at 0 K", "program": "dft", "known_error": "In our tests of r²SCAN on semiconductors and insulators without moments, the bulk modulus was typically 6% from the measured one (167 crystals), and the shear modulus 4%, mostly too high (57)."}, "notes": ["The constants are the independent ones, in Voigt's notation.", "The first three moduli are a polycrystal's, as Hill's means of Reuss's and Voigt's bounds, and they give the sound speeds and the Debye temperature. The hydrostatic bulk modulus is a single crystal's, in the limit of zero pressure. The minimum conductivity is Cahill's estimate of what vibrations alone would carry in the same solid fully disordered, at high temperature, and isn't the crystal's.", "An elastically stable crystal can still have unstable vibrations.", "The remaining notes are on the crystal's structure and ground state.", "The gap in r²SCAN is typically 20 to 30% too narrow, by our tests."], "structure": {"cell": {"a": 12.242}, "sites": [["Ca", "24c", 0.125, 0, 0.25], ["Sc", "16a", 0, 0, 0], ["Si", "24d", 0.375, 0, 0.25], ["O", "96h", 0.0402, 0.0504, 0.6586]], "relaxed_in": "r²SCAN", "starting_structure": "a measured one from the Crystallography Open Database"}, "values": {"bulk_modulus_GPa": 144, "shear_modulus_GPa": 81.3, "young_modulus_GPa": 205, "poisson_ratio": 0.26, "elastically_stable": true, "elastic_constants_GPa": {"C11": 274, "C12": 79.1, "C44": 72.1}, "density_g_per_cm3": 3.52, "hydrostatic_bulk_modulus_GPa": 144, "bulk_modulus_bounds_GPa": [144, 144], "shear_modulus_bounds_GPa": [80.4, 82.3], "universal_anisotropy_index": 0.11, "bulk_over_shear_modulus": 1.77, "young_moduli_along_x_y_z_GPa": [239, 239, 239], "linear_compressibilities_along_x_y_z_per_TPa": [2.31, 2.31, 2.31], "longitudinal_sound_speed_km_per_s": 8.47, "transverse_sound_speed_km_per_s": 4.81, "mean_sound_speed_km_per_s": 5.34, "debye_temperature_K": 705, "minimum_lattice_thermal_conductivity_W_per_m_K": 2.0}, "ground_state": {"method": "r²SCAN", "program": "dft", "energy_above_hull_meV_per_atom": 0, "magnetic_order": "none"}, "run_times": {"this_property": ["r²SCAN relaxation in a fixed cell for the elastic constants, 2 runs (80 atoms, 3×3×3 k-mesh, 5 steps): 43 to 55 s each on 16 vCPUs (AMD EPYC).", "r²SCAN relaxation in a fixed cell for the elastic constants (80 atoms, 3×3×3 k-mesh, 2 steps): 46 s on 4 vCPUs (Intel Xeon 6975P-C).", "Together these used 29 vCPU-minutes."]}}